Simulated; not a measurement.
{"formula": "AgPbOBr", "space_group": "P4/nmm", "property": "quasiparticle band gap", "method": {"name": "G₀W₀ from r²SCAN with the DFT code's correction for the incomplete basis, without phonons or spin–orbit coupling", "program": "The DFT code, with the basis correction from", "known_error": "In our tests on 29 compounds of Ag, G₀W₀ from r²SCAN with the basis correction and the self-energy's diagonal alone missed 16 measured band gaps by 0.2 eV on average (by 7% in the median) and by 0.4 at worst, and was too wide in 4 and too narrow in 12. It lay from 0.27 eV below to 0.70 eV above the 13 measured optical gaps, which excitons can lower, and differed from them by 9% in the median. Spin–orbit coupling was included in those tests. In our tests on nine simple compounds of Tl, Pb or Bi, with an extrapolated basis, G₀W₀ from r²SCAN was 0.7 eV too wide on average without spin–orbit coupling."}, "notes": ["Spin–orbit coupling on Pb can narrow the gap by tenths of an eV or more where its p or d states form a band edge, above all a degenerate one.", "Excitons absorb light below this gap: by some tens of meV in a covalent semiconductor, by up to several tenths of an eV in an oxide, and by 1 to 4 eV where molecular ions or separate groups, such as NO₂⁻ or VO₄³⁻, hold them.", "Coordinates of k are in the reciprocal axes of the conventional cell."], "caution": "Some of these results are doubtful; see the notes after them.", "values": {"band_gap_eV": 1.63, "gap_type": "direct, or nearly so", "valence_top_at": "Γ", "conduction_bottom_at": "Γ", "least_direct_gap_eV": 1.63, "numerical_error_eV": 0.25, "quasiparticle_weight_at_valence_top": 0.74, "quasiparticle_weight_at_conduction_bottom": 0.8, "gap_between_the_same_states_in_r²SCAN_eV": 0.69, "gap_between_the_same_states_with_bare_exchange_eV": 7.4, "band_gap_with_spin_orbit_eV": null}, "structure": {"origin_choice": 2, "cell": {"a": 3.914, "c": 13.8}, "sites": [["Ag", "2c", 0.25, 0.25, 0.4228], ["Pb", "2c", 0.25, 0.25, 0.9118], ["O", "2a", 0.75, 0.25, 0], ["Br", "2c", 0.25, 0.25, 0.6247]], "relaxed_in": "r²SCAN+rVV10", "starting_structure": "a calculated one from the Materials Project"}, "ground_state": {"method": "r²SCAN+rVV10", "program": "dft", "energy_above_hull_meV_per_atom": 86, "band_gap_eV": 0.68, "band_gap_with_spin_orbit_eV": 0.76, "magnetic_order": "none"}, "notes_on_the_results": {"notes": ["G₀W₀ starts from r²SCAN without rVV10, whose gap on this structure is 0.69 eV.", "Other k-points, in another valley or along a flat band, lie so near an edge in energy that whether the gap is direct is too close to tell. Taken at face value, the valence band is 0.04 eV lower at a point near k = (0.13, 0.13, 0) than at Γ.", "On 98 k-points, with the screening and the empty bands cut off at 100 eV, G₀W₀'s gap is an unconverged 1.21 eV between the final edge states. Extrapolating the mesh, from 36 and 98 points, changes that by +0.03 eV. The DFT code's own correction for the incomplete basis, taken from two further runs on that finer mesh, one without it and one with it and with the program's own choice of bands and screening cutoff, changes it by +0.38 eV. The numerical error is about ±0.25 eV, mostly from the basis. The basis's share of that error isn't measured for this crystal, but is taken as 40% of the correction, and at least 0.25 eV.", "The compact d levels of Ag converge very slowly with the basis in GW, so where they form a band edge, the gap rests on the DFT code's correction for that basis, and may be off by a few tenths of an eV.", "The gap with spin–orbit coupling isn't given as a value. The coupling leaves r²SCAN with a least direct gap of 0.77 eV, too narrow to rule out an inversion of the bands. Adding its shifts all the same would leave 1.71 eV, which may be far out. If the bands are inverted, the shifts go to the wrong states, and that figure is too wide by about twice r²SCAN's inverted gap.", "As is usual, this G₀W₀ takes only the self-energy's diagonal, and linearises the quasiparticle equation. The weights Z are from the runs without the basis correction.", "The DFT code gives the quasiparticle levels and their correction for the basis, and our own scripts extrapolate them in k-points and interpolate them onto a denser mesh of k-points."]}, "run_times": {"this_property": ["G₀W₀@r²SCAN quasiparticle energies with their ground state (8 atoms, 36 k-points, 526 bands, 100 eV screening cutoff): 40 s on 4 vCPUs (Intel Xeon).", "G₀W₀@r²SCAN quasiparticle energies with their ground state (8 atoms, 98 k-points, 526 bands, 100 eV screening cutoff): 29 s on 16 vCPUs (Intel Xeon).", "r²SCAN+rVV10 single point with band energies (8 atoms, 128 k-points, bands at 25 k-points): 15 s on 4 vCPUs (Intel Xeon).", "G₀W₀@r²SCAN quasiparticle energies without the basis correction, with their ground state (8 atoms, 98 k-points, 526 bands, 100 eV screening cutoff): 5.2 min on 4 vCPUs (Intel Xeon).", "G₀W₀@r²SCAN quasiparticle energies with the basis correction, with their ground state (8 atoms, 98 k-points, 314 bands, 100 eV screening cutoff): 4.5 min on 4 vCPUs (Intel Xeon).", "r²SCAN single point, 2 runs (8 atoms): 6 s (50 k-points) and 9 s (196 k-points) on 4 vCPUs (AMD EPYC).", "r²SCAN single point with band energies, 2 runs (8 atoms, 128 k-points): 8 s (bands at 7 k-points) and 12 s (bands at 70 k-points) on 4 vCPUs (AMD EPYC).", "r²SCAN+SOC single point with band energies (8 atoms, 64 k-points, with a search for the band edges over many further k-points): 11 s on 16 vCPUs (Intel Xeon).", "Together these used 55 vCPU-minutes."]}}